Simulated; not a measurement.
{"formula": "GdRuGa3", "space_group": "Pm-3m", "property": "magnetic ground state among collinear orders", "method": {"name": "r²SCAN", "program": "dft", "known_error": "On compounds whose moments are Gd's in our tests, it told rightly whether a magnet has a net moment or is an antiferromagnet in 74 of 88, and gave a net moment to 14 of the 68 antiferromagnets. Its competing phases and elements may have used any of our builds. Put on one zero, their energies agreed within 0.13 meV per atom in nine of ten, but about one magnetic run in fifty ended in another state."}, "notes": ["The moments are spins alone, and a site's is that within a sphere whose radius is about 0.4 of its atom's shortest bond.", "The polarisation is averaged over about 0.1 eV.", "r²SCAN can choose the wrong magnetic order in a metal."], "caution": "Some of these results are doubtful; see the notes after them.", "values": {"magnetic_order": "ferrimagnetic", "kind_of_order_is_decided_in_this_method": false, "net_moment_μB_per_formula_unit": 2.33, "magnetisation_T": 0.31, "site_moments_μB": {"Gd": [7.06, -7.08], "Ru": [0.05, -0.08]}, "spin_polarisation_at_fermi_level_percent": 5, "list_of_orders": [{"order": "the ground state's order (spins opposed in 2/3 of the Gd–Gd pairs at 4.54 Å and none at 6.41 Å)", "energy_meV_per_magnetic_atom": -10.3}, {"order": "spins opposed in 2/3 of the Gd–Gd pairs at 4.54 Å and 1/3 at 6.41 Å", "energy_meV_per_magnetic_atom": -5.4}, {"order": "spins opposed in half of the Gd–Gd pairs at 4.54 Å and all at 6.41 Å", "energy_meV_per_magnetic_atom": -4.1}, {"order": "parallel spins", "energy_meV_per_magnetic_atom": 0}]}, "structure": {"cell": {"a": 6.415}, "sites": [["Gd", "3c", 0, 0.5, 0.5], ["Ru", "3d", 0.5, 0, 0], ["Ga", "1b", 0.5, 0.5, 0.5], ["Ga", "8g", 0.2076, 0.2076, 0.2076]], "relaxed_in": "r²SCAN", "starting_structure": "a calculated one from the Materials Project"}, "ground_state": {"method": "r²SCAN", "program": "dft", "energy_above_hull_meV_per_atom": 17}, "notes_on_the_results": {"notes": ["By their coarse meshes of k-points, the list's energies can be several meV off.", "The magnetic order is undecided, since the lowest states are too close to rank with confidence. One of them has opposed spins and no net moment, and the values are for another. Spins are opposed in 2/3 of the Gd–Gd pairs at 4.54 Å and in none at 6.42 Å.", "This is the lowest state found from four collinear starts. The list's distances and energies, per Gd, are from rougher runs with fewer k-points, on the structure relaxed from parallel spins. With the two compared states relaxed and with the full k-points, this state lies 10.9 meV per Gd below parallel spins.", "By our own fit to the orders' energies, the Gd–Gd pairs at 4.54 Å favour opposed spins, yet this order has 1/3 of them parallel. So a non-collinear order, which this search leaves out, may be lower."]}}